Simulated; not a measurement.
{"formula": "La2Au4AlGe3", "space_group": "P-4m2", "property": "optical response and colour of a metal", "method": {"name": "r²SCAN", "program": "dft", "known_error": "In our tests on 21 metals, its reflectance near 633 nm missed the measured one by 4 percentage points in the median, but by 19 to 28 in copper, TiN and AuAl₂, and in an earlier test by 38 in VN."}, "notes": ["The spectrum is that of independent particles, without local fields or spin–orbit coupling. The free electrons' damping isn't calculated, but taken as 0.1 eV. The transitions between bands are smeared by 0.1 eV, and their lifetimes, which would smooth peaks and dips, are left out.", "A reflectance is a flat surface's at normal incidence, and the colour is that of its mirror reflection in daylight. They and ε are means over polarisations. The film is free-standing and has that mean ε, and the sunlight is AM1.5G. The sphere is far smaller than the wavelength, and a value for a range is a mean over photon energy.", "r²SCAN puts the filled d bands of Au too high, so any transitions from them begin too low, in a true metal by some tenths of an eV. r²SCAN misplaces the f levels of La, so the transitions from or to them are unreliable.", "The lowest plasmon is taken as the first energy at which ε₁ rises through zero with an ε₂ under 2, or under 5 if that zero is sharp. The strongest peak of energy loss can lie far higher. Over 8 eV ε₁ often grazes zero, so the plasmon can be many eV wide, and another zero could have counted. Its energy hasn't been tested against measurement."], "structure": {"cell": {"a": 4.412, "c": 10.72}, "sites": [["La", "2g", 0, 0.5, 0.2421], ["Au", "1a", 0, 0, 0], ["Au", "1b", 0.5, 0.5, 0], ["Au", "2g", 0, 0.5, 0.6276], ["Al", "1c", 0.5, 0.5, 0.5], ["Ge", "1d", 0, 0, 0.5], ["Ge", "2g", 0, 0.5, 0.8644]], "relaxed_in": "r²SCAN", "starting_structure": "a calculated one from the Alexandria database"}, "values": {"unscreened_plasma_energy_of_free_electrons_eV": 4.44, "least_unscreened_plasma_energy_over_polarisations_eV": 3.54, "polarisation_of_plasmon_and_onset": "across c", "lowest_plasmon_eV": 13.06, "interband_onset_eV": null, "reflectance_percent": {"450 nm": 51, "550 nm": 54, "633 nm": 52, "650 nm": 52}, "permittivity_at_633_nm": {"ε1": 3.1, "ε2": 20}, "interband_ε2": {"0.5 eV": 56, "0.75 eV": 34, "1 eV": 24, "1.25 eV": 18, "1.5 eV": 16, "2 eV": 20, "3 eV": 13, "5 eV": 7.7}, "colour_CIELAB": {"L*": 78, "a*": -2, "b*": 2, "C*": 3}, "sunlight_absorbed_by_an_opaque_piece_percent": 44, "daylight_through_a_10_nm_film_percent": 23, "width_of_hyperbolic_range_eV": 0.0, "absorption_of_a_small_sphere_in_water_um2_per_um3": {"400 to 700 nm": 15, "700 to 1350 nm": 6.8}, "mean_interband_ε2_from_800_to_2500_nm": 27}, "ground_state": {"method": "r²SCAN", "program": "dft", "energy_above_hull_meV_per_atom": 8, "magnetic_order": "none"}, "notes_on_the_results": {"notes": ["The free electrons' plasma energy is 4.44 eV (4.8 across c and 3.5 along c). The plasmon is given for light polarised across c, where the crystal conducts best. That polarisation's ε₁ first rises through zero at 1.39 eV, but with an ε₂ of 16 that is too damped to count as a plasmon. The lowest zero that is sharp, or has little loss, is the plasmon at 13.06 eV.", "Up to 8 eV, the mean ε₂ of the transitions between bands has a local peak of 21 at 2.1 eV. For light polarised across c, the ε₂ of the transitions between bands is already over 1 at 0.3 eV, the lowest energy that is looked at, so no onset is given. A clear window, in which it stays under 1 just above the plasmon, is looked for only where the plasmon lies under 5 eV.", "At 633 nm, by axis, ε is 4.9 + 21i across c and −0.41 + 18i along c.", "The absorption of a small sphere of it in water has no strong, clear peak between 0.5 and 5 eV, but rises to 66 μm² per μm³ by 5 eV. The sphere's plasmon needs ε₁ near −3.5 and a small ε₂.", "From 2.72 eV to 3.30 eV, ε₁ is negative for one polarisation and positive for another, and that is the widest of several such stretches. But to count as hyperbolic it has to be larger in size than ε₂ in both, and no such range is 0.05 eV wide. Within that stretch it comes nearest at 2.84 eV, where ε is −2.5 + 15i across c and 0.30 + 13i along c."]}, "run_times": {"this_property": ["r²SCAN single point with independent-particle optics (10 atoms, 294 k-points, 147-point k-mesh for the optics, 157 bands, k·p interpolation between the k-points): 1.7 min on 4 vCPUs (AMD EPYC)."]}}